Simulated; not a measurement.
{"formula": "Ni2B", "space_group": "I4/mcm", "property": "pair of antisites", "of": {"defect": "B and Ni on each other's sites", "ends_as": "another defect, in which an exchanged atom lies far from the site that it was given", "charge": 0}, "method": {"name": "r²SCAN supercell, relaxed in a fixed cell", "program": "dft", "known_error": "It wasn't checked against measurement; in seven tests a larger cell changed it by up to 0.34 eV, and may change it by more where the two atoms aren't neighbours or leave their sites."}, "notes": ["Two nearby atoms of unlike elements, from among B and Ni, were exchanged in a supercell of 96 atoms that repeats every 9.9 Å, and all atoms were relaxed in the fixed cell."], "caution": "Some of these results are doubtful; see the notes after them.", "values": {"energy_to_exchange_two_nearby_atoms_eV": 2.59}, "structure": {"cell": {"a": 4.927, "c": 4.215}, "sites": [["Ni", "8h", 0.169, 0.669, 0], ["B", "4a", 0, 0, 0.25]], "relaxed_in": "r²SCAN", "starting_structure": "a measured one from the Crystallography Open Database"}, "ground_state": {"method": "r²SCAN", "program": "dft", "energy_above_hull_meV_per_atom": 0, "magnetic_order": "none"}, "notes_on_the_results": {"notes": ["The pair is B–Ni (2.11 Å), whose exchange takes 2.59 eV.", "The exchanged Ni ends 1.1 Å from the site that it was given, so the energy is that of what the swap turns into, and not of a plain pair of antisites. The distances that shorten by 0.4 Å or more, to under 3.6 Å, are 2 B–Ni from 2.64 to 2.01 Å, 2 Ni–Ni from 3.61 to 2.68 Å, 2 Ni–Ni from 3.61 to 2.86 Å, 1 Ni–Ni from 3.56 to 3.06 Å, 1 B–Ni from 3.48 to 2.82 Å, 1 Ni–Ni from 4.53 to 3.55 Å and 5 more, which may include new bonds. Besides, 1 B and 1 Ni move by 0.8 to 1.1 Å.", "A learned potential (PET-OMat) gave DFT its first guess, and found no other low minimum by pushing the atoms around this pair, leaving aside any in which it goes back.", "The remaining notes are on the crystal's structure and ground state.", "Learned potentials relaxed some other structures of this formula and put them higher, and DFT didn't calculate them, so one may still be lower."]}, "run_times": {"this_property": ["The learned potential PET-OMat, relaxations of a supercell with an antisite pair (96 atoms, 1 defect position): 49 s on 16 vCPUs (AMD EPYC).", "r²SCAN relaxation in a fixed cell, 2 runs (96 atoms, 3×3×3 k-mesh): 3.3 min (5 steps) and 5.5 min (7 steps) on 16 vCPUs (AMD EPYC).", "r²SCAN single point, 4 runs: from 26 s (6 atoms, 3,200 k-points) to 12 min (96 atoms, 200 k-points) on 16 vCPUs (AMD EPYC), summing to 24 min.", "r²SCAN single point (6 atoms, 432 k-points): 6 s on 4 vCPUs (AMD EPYC).", "Together these used 9.0 vCPU-hours.", "Its runs, timed or not, include those on the perfect crystal."]}}